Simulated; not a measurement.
{"formula": "Ca2B2O5", "space_group": "P2_1/c", "property": "lattice thermal conductivity", "of": {"temperature_K": 600}, "method": {"name": "the phonons' Boltzmann equation with three-phonon, four-phonon and isotope scattering, and wave-like tunnelling between branches, on forces from r²SCAN", "program": "The DFT code, phono3py 4.13 and FourPhonon 1.3, with our own scripts for the force constants", "known_error": "In our test of r²SCAN near 300 K on 7 crystals with such strongly damped phonons, it was typically a factor of 1.4 from the measured value, and mostly too low."}, "notes": ["The conductivity is a mean over directions, for the perfect lattice as it is at 0 K, whether or not that survives to this temperature.", "The force constants were fitted to the forces in 70 randomly displaced supercells, with Born charges found by perturbation theory with r²SCAN.", "The strongest bonds set the cubic forces' share, which says little of a loosely held atom.", "The carriers' medians are weighted by the heat that each mode carries, and that of the free path needn't be the product of the other two. These medians follow whichever modes still carry the heat, so more scattering can raise them.", "Branches are counted from the lowest at each wavevector.", "The phonons' mesh has 135 wavevectors, and a listed mode's share of the heat is that of all its equivalent wavevectors together. The modes nearest Γ also stand for the longer waves that the mesh misses, so their shares, and those of the lowest frequencies, depend on the mesh. The four-phonon rates are sampled at random, so the lifetime and share of a mode that is scattered mostly that way can be far off.", "Tunnelling between branches is in the conductivity, and is left out of the shares of the heat and of the medians.", "An element's sites are numbered in the order in which the structure lists them.", "Wavevectors q are in the reciprocal axes of the conventional cell.", "The remaining notes are on the crystal's structure and ground state.", "The gap in r²SCAN is typically 20 to 30% too narrow, by our tests."], "caution": "Some of these results are doubtful; see the notes after them.", "values": {"conductivity_W_per_m_K": 2.1, "conductivity_by_axis_W_per_m_K": {"a": 2.4, "b": 1.9, "c": 2.0}, "isotopically_pure_conductivity_W_per_m_K": 2.2, "conductivity_in_100_nm_grains_W_per_m_K": 1.9, "conductivity_by_axis_within_one_100_nm_grain_W_per_m_K": {"a": 2.2, "b": 1.8, "c": 1.8}, "frequency_below_which_heat_is_carried_in_100_nm_grains_cm-1": {"50%": 78, "90%": 230}, "percent_of_heat_by_the_lowest_three_branches_in_100_nm_grains": 46, "lattice_thermal_diffusivity_mm2_per_s": 0.72, "isochoric_heat_capacity_MJ_per_m3_K": 2.92, "heat_carriers": {"median_free_path_nm": 8.5, "median_speed_km_per_s": 3.2, "median_lifetime_ps": 2.5, "percent_of_heat_capacity_that_carries_half_the_heat": 0.68}, "frequency_below_which_heat_is_carried_cm-1": {"50%": 71, "90%": 215}, "percent_of_heat_by_frequency_cm-1": {"0 to 50": 29, "50 to 100": 41, "100 to 150": 13, "150 to 200": 6, "200 to 250": 4, "250 to 300": 2, "300 to 350": 1, "over 350": 4}, "percent_of_heat_by_branch": {"1": 21, "2": 16, "3": 11, "4": 13, "5": 6, "6": 3, "7 to 108": 30}, "modes_that_carry_the_most_heat": [{"branch": 4, "at": "q = (0, 0, 1/3)", "equivalent_wavevectors": 2, "frequency_cm-1": 44, "speed_km_per_s": 7.5, "lifetime_ps": 13, "percent_of_heat": 7.5}, {"branch": 3, "at": "q = (1/9, 0, 0)", "equivalent_wavevectors": 2, "frequency_cm-1": 65, "speed_km_per_s": 5.3, "lifetime_ps": 4.1, "percent_of_heat": 2.7}, {"branch": 1, "at": "q = (1/9, 0, −1/3)", "equivalent_wavevectors": 2, "frequency_cm-1": 37, "speed_km_per_s": 3.2, "lifetime_ps": 13, "percent_of_heat": 2.6}, {"branch": 2, "at": "q = (1/9, 0, 0)", "equivalent_wavevectors": 2, "frequency_cm-1": 37, "speed_km_per_s": 3.6, "lifetime_ps": 7.9, "percent_of_heat": 2.4}, {"branch": 2, "at": "q = (0, 0, 1/3)", "equivalent_wavevectors": 2, "frequency_cm-1": 23, "speed_km_per_s": 3.5, "lifetime_ps": 18, "percent_of_heat": 2.3}, {"branch": 1, "at": "q = (1/9, 1/5, −1/3)", "equivalent_wavevectors": 4, "frequency_cm-1": 58, "speed_km_per_s": 3.8, "lifetime_ps": 4.5, "percent_of_heat": 2.1}, {"branch": 1, "at": "q = (0, 0, 1/3)", "equivalent_wavevectors": 2, "frequency_cm-1": 19, "speed_km_per_s": 3.3, "lifetime_ps": 18, "percent_of_heat": 2.1}, {"branch": 1, "at": "q = (1/9, 0, 0)", "equivalent_wavevectors": 2, "frequency_cm-1": 35, "speed_km_per_s": 3.7, "lifetime_ps": 5.7, "percent_of_heat": 1.8}], "heat_capacity_weighted_anharmonic_linewidth_percent_of_frequency": 4.9, "that_linewidth_without_four_phonon_scattering_percent": 3.1, "cubic_forces_at_classical_thermal_displacements_percent_of_harmonic": 19, "four_phonon_percent_of_heat_carrying_phonons_scattering": 25, "tunnelling_percent_of_conductivity": 35}, "structure": {"cell": {"a": 3.543, "b": 6.344, "c": 19.254, "beta": 92.43}, "sites": [["Ca", "4e", 0.2136, 0.0535, 0.2893], ["Ca", "4e", 0.2517, 0.1905, 0.562], ["B", "4e", 0.3231, 0.7496, 0.0824], ["B", "4e", 0.3368, 0.5362, 0.3436], ["O", "4e", 0.2123, 0.7369, 0.3521], ["O", "4e", 0.259, 0.6919, 0.0152], ["O", "4e", 0.2659, 0.6117, 0.1349], ["O", "4e", 0.2982, 0.0733, 0.7831], ["O", "4e", 0.4684, 0.5464, 0.5962]], "relaxed_in": "r²SCAN", "starting_structure": "a measured one from the Crystallography Open Database"}, "ground_state": {"method": "r²SCAN", "program": "dft", "energy_above_hull_meV_per_atom": 0, "magnetic_order": "none"}, "notes_on_the_results": {"notes": ["The conductivity would be 25% higher without four-phonon scattering, and unchanged in the relaxation-time approximation.", "Our own correction for the longest sound waves, which phono3py's mesh samples poorly, gives 9% of the conductivity.", "The grains' walls are taken to scatter every phonon. The conductivity in grains includes 0.74 W/(m K) of tunnelling, which was calculated again with the walls' scattering added to the modes' widths. The values by axis within one grain include tunnelling.", "Tunnelling isn't calculated again for the mean values without four-phonon scattering and with one isotope of each element, but is held at 0.74 W/(m K).", "By the fitted force constants, the lowest optical mode at Γ is 57 cm⁻¹, moving the atoms mostly along a, with 46% of its kinetic energy on O (16% on O3 and 14% on O4) and 45% on Ca (38% on Ca1); and the lowest mode of the waves that double the cell, at q = (0, 0, 1/2), is 27 cm⁻¹, with 45% of its kinetic energy on Ca (25% on Ca1 and 20% on Ca2), 44% on O (10% on O4 and 10% on O3) and 11% on B. Under 40 cm⁻¹ the fit can be off by tens of cm⁻¹, and can hide a weak instability. A mode can be low because its atoms are heavy, so these shares needn't show which atom is held most loosely.", "At 600 K its phonons are strongly damped. Heat then also shifts their frequencies, which is left out, and can change the value by a third or more.", "A separate calculation of its harmonic spectrum, by frozen waves, found no imaginary mode at its own wavevectors."]}, "run_times": {"this_property": ["Drawing of randomly displaced supercells: 4 s on 4 vCPUs (AMD EPYC).", "r²SCAN single point, 74 runs: from 10 s (108 atoms, 4 k-points) to 38 s (180 atoms, 4 k-points) on 16 vCPUs (AMD EPYC), summing to 22 min.", "r²SCAN DFPT permittivity and Born charges with their ground state (36 atoms, 24 k-points, further k-points of its own for the field's response): 23 s on 16 vCPUs (AMD EPYC).", "phono3py and FourPhonon, phonon Boltzmann transport with three-phonon scattering and randomly sampled four-phonon processes, after a fit of force constants to given forces (36 atoms, 135 three-phonon q-points): 15 min on 16 vCPUs (Intel Xeon).", "Together these used 9.8 vCPU-hours."]}}